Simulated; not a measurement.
{"formula": "Ca2ZnSi2O7", "space_group": "P-42_1m", "property": "vacancy", "of": {"defect": "Ca vacancy", "charge": 0}, "method": {"name": "r²SCAN supercell, relaxed in a fixed cell", "program": "dft", "known_error": "In 25 pure metals the vacancy's energy was 0.3 eV from the measured one on average and up to 1.1 eV off, and five vacancies other than O's in compounds with a gap were 0.2 to 1.1 eV too low; no alloy or metallic compound was checked, and of magnetic compounds only two oxides, whose O vacancies were 0.3 and 0.9 eV too high."}, "notes": ["Only the neutral defect was calculated, though in a crystal with a gap a charged one may cost less.", "The remaining notes are on the crystal's structure and ground state.", "The gap in r²SCAN is typically 20 to 30% too narrow, by our tests."], "values": {"formation_energy_with_its_atom_put_in_its_element_eV": null, "element_as": null, "change_of_net_moment_muB": null}, "structure": {"cell": {"a": 7.81, "c": 4.992}, "sites": [["Ca", "4e", 0.1681, 0.6681, 0.4967], ["Zn", "2a", 0, 0, 0], ["Si", "4e", 0.359, 0.859, 0.066], ["O", "2c", 0, 0.5, 0.8167], ["O", "4e", 0.3584, 0.8584, 0.746], ["O", "8f", 0.0823, 0.1852, 0.7796]], "relaxed_in": "r²SCAN", "starting_structure": "a measured one from the Crystallography Open Database"}, "ground_state": {"method": "r²SCAN", "program": "dft", "energy_above_hull_meV_per_atom": 8, "magnetic_order": "none"}, "notes_on_the_results": {"notes": ["Its energy isn't settled. Of the 55 atoms over 5.0 Å away, it moves 1 by more than the 0.5 Å that is allowed. The largest such move is O's 0.56 Å, so the supercell may be too small for it, or the crystal unstable. In a supercell of 96 atoms that repeats every 11.0 Å, the calculation gave 10.09 eV for the vacancy, against fcc Ca (space group Fm-3m). A lone vacancy's energy in this crystal may be very different, so nothing here counts as a value. A learned potential (PET-OMat) gave DFT its first guess. Four further starting structures for DFT had a new bond between two of the vacancy's anions. One of those gave the lowest form."]}, "run_times": {"this_property": ["The learned potential PET-OMat, relaxations of a supercell with a vacancy (95 atoms, 1 defect position): 4.8 min on 16 vCPUs (AMD EPYC).", "r²SCAN relaxation in a fixed cell, 11 runs (9 k-points): from 39 s (95 atoms, 7 steps) to 4.3 min (95 atoms, 15 steps) on 16 vCPUs, summing to 24 min.", "r²SCAN single point, 22 runs (95 atoms): from 33 s (16 k-points) to 2.8 min (9 k-points, spin-polarised) on 16 vCPUs, summing to 30 min.", "r²SCAN single point, 2 runs (24 atoms): 9 s (36 k-points) and 12 s (64 k-points) on 4 vCPUs (AMD EPYC).", "Together these used 16 vCPU-hours.", "Its runs, timed or not, include those on the perfect crystal, but not any shared ones behind its element's energy."]}}